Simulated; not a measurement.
{"formula": "Hf2Zr2Ni2In5", "space_group": "P2/m", "property": "electric field gradients and quadrupole couplings", "method": {"name": "r²SCAN", "program": "our DFT code", "known_error": "In our tests on 74 crystals, 83 quadrupole couplings of various elements lay typically 10% from the measured ones, and within 25% four times in five, though small ones can be far off."}, "notes": ["The gradients are for atoms at rest. Vzz is the tensor's principal value of largest size. A coupling is the size of eQVzz/h, for the isotope's tabulated quadrupole moment Q (Stone, IAEA, INDC(NDS)-0833, 2021). A site's number counts its element's sites in the structure's order.", "Spin–orbit coupling is left out, which can move the gradients at and beside Hf and In. In our tests it moved some heavy elements' by next to nothing, and Bi's in Bi₂Se₃ by over half.", "The gradient at Ni is less sure than the known error says. In our repeats of gradients over 0.3 × 10²¹ V/m² that passed our other checks, our DFT code's and VASP's sizes differed by over a quarter at 17 of 48 sites of Ni and 12 of 44 of Ir, against 4% of all others."], "caution": "Some of these results are doubtful; see the notes after them.", "structure": {"cell": {"a": 7.451, "b": 3.306, "c": 9.002, "beta": 93.89}, "sites": [["Hf", "2m", 0.2985, 0, 0.5607], ["Zr", "2m", 0.3131, 0, 0.1534], ["Ni", "2n", 0.4269, 0.5, 0.3718], ["In", "1b", 0, 0.5, 0], ["In", "2n", 0.0399, 0.5, 0.3345], ["In", "2n", 0.3439, 0.5, 0.8566]], "relaxed_in": "r²SCAN", "starting_structure": "a calculated one, made by putting other elements into a structure from the Materials Project or the Crystallography Open Database and relaxing it with the learned potential PET-OMat"}, "values": {"sites": {"Hf": {"Vzz_1e21_V_per_m2": -10.9, "asymmetry": 0.77, "isotope": "177Hf", "quadrupole_coupling_size_MHz": 889, "highest_NQR_line_MHz": 178}, "Zr": {"Vzz_1e21_V_per_m2": 5.74, "asymmetry": 0.89, "isotope": "91Zr", "quadrupole_coupling_size_MHz": 24.4, "highest_NQR_line_MHz": 6.57}, "Ni": {"Vzz_1e21_V_per_m2": -4.48, "asymmetry": 0.42, "isotope": "61Ni", "quadrupole_coupling_size_MHz": 17.5, "highest_NQR_line_MHz": 9.02}, "In1": {"Vzz_1e21_V_per_m2": -16.1, "asymmetry": 0.72, "Vzz_axis": "at 57° to its shortest bond (to In)", "isotope": "115In", "quadrupole_coupling_size_MHz": 300, "highest_NQR_line_MHz": 47.8}, "In2": {"Vzz_1e21_V_per_m2": -9.71, "asymmetry": 0.24, "Vzz_axis": "at 21° to its shortest bond (to Ni)", "isotope": "115In", "quadrupole_coupling_size_MHz": 181, "highest_NQR_line_MHz": 30.1}, "In3": {"Vzz_1e21_V_per_m2": -9.23, "asymmetry": 0.25, "Vzz_axis": "towards a neighbouring Ni", "isotope": "115In", "quadrupole_coupling_size_MHz": 172, "highest_NQR_line_MHz": 28.6}}}, "ground_state": {"method": "r²SCAN", "program": "our DFT code", "energy_above_hull_meV_per_atom": 33, "magnetic_order": "none"}, "notes_on_the_results": {"notes": ["By Löwdin's projections, In1's p orbital along the axis of Vzz holds 0.88 electrons, and the two across it 0.66 each on average; In2's p orbital along the axis of Vzz holds 0.90 electrons, and the two across it 0.72 each on average; In3's p orbital along the axis of Vzz holds 0.87 electrons, and the two across it 0.74 each on average. These counts move charge from anions to cations, so they compare only between sites with like neighbours, and to about 0.03 electron. In our tests such counts followed large changes of a gradient, but not always those of about 10%.", "At Hf, Zr and Ni, a coarser mesh of k-points may change the gradient by up to a quarter, or by 0.04 × 10²¹ V/m² where it is small.", "Where the asymmetry is near 1, Vzz's sign and axis say little."]}, "run_times": {"this_property": ["Our DFT code, r²SCAN single point with electric field gradients, 2 runs (11 atoms): 16 s (400 k-points) and 27 s (840 k-points) on 16 vCPUs (AMD EPYC).", "Our DFT code, r²SCAN single point (11 atoms, 400 k-points): 28 s on 16 vCPUs (AMD EPYC).", "Together these used 19 vCPU-minutes."]}}